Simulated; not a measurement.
{"formula": "Cu2Ga2TeS3", "space_group": "C2", "property": "point defect", "of": {"defect": "N on S's site", "site": ["S", "2b", 0, 0.78, 0.5]}, "method": {"name": "HSE06 supercell at one k-point, with the atoms held where r²SCAN left them after a search in PBEsol, and corrected for its size", "program": "VASP 6.6.1, with our DFT code for the band gap and the permittivities, and pydefect 0.10.1 for the correction"}, "notes": ["Charges from +1 to −1 were calculated, in a supercell of 48 atoms whose images lie 10.3 Å apart. There, at one mean-value k-point, away from Γ, VASP relaxed eleven defect structures with PBEsol, and then, with r²SCAN, the best at each charge that the defect held. A relaxation stops, often at its first step in the second functional, once it is predicted to gain under 4 meV more in the first or 8 meV in the second, and that gain is counted. One that runs out of steps may have up to 50 meV left. The size correction (after Kumagai and Oba) uses a static permittivity of 10.7 to 11.6 by axis. Of two sites it is on the one that is lowest at a charge of −1, by 0.15 eV in PBEsol. Its other charges were started only there, and on another site its levels may differ.", "Only the nearest neighbours are listed, so longer bonds may be left out.", "The remaining notes are on the crystal's structure and ground state.", "r²SCAN puts Cu's and Ag's filled d levels too high, so such a compound's gap is typically 0.6 to 1.1 eV too narrow, and can close."], "caution": "Some of these results are doubtful; see the notes after them.", "structure": {"cell": {"a": 12.141, "b": 5.484, "c": 5.513, "beta": 116.31}, "sites": [["Cu", "4c", 0.1382, 0, 0.8629], ["Ga", "4c", 0.1301, 0.5417, 0.3961], ["Te", "2a", 0, 0.2593, 0], ["S", "2b", 0, 0.78, 0.5], ["S", "4c", 0.25, 0.2769, 0.746]], "relaxed_in": "r²SCAN", "starting_structure": "a calculated one from the Open Quantum Materials Database"}, "values": {"host_band_gap_eV": 1.77, "stable_charges": [0, -1], "transition_levels": [{"charges": "0/-1", "above_valence_band_eV": null, "below_conduction_band_eV": null}]}, "ground_state": {"method": "r²SCAN", "program": "our DFT code", "energy_above_hull_meV_per_atom": 42, "magnetic_order": "none"}, "notes_on_the_results": {"notes": ["VASP then ran HSE06 on two of the defect's structures and on the perfect cell, with the atoms held. Those are the states that were stable in r²SCAN or might become so, and the hybrid hasn't tested any other charge. The valence-band top is the perfect cell's highest level, moved by r²SCAN's step from its k-point to the true top, and the gap of 1.8 eV is HSE06's by our DFT code. These values leave out spin–orbit coupling, which narrows the ground state's gap by 0.02 eV.", "A carrier is widely spread in the hybrid. In so small a cell its exchange with itself and the size correction then make its level too deep, so that isn't settled. In our tests such acceptors came out 0.15 to 0.35 eV deeper than measured.", "As the Fermi level rises through the gap, the defect's charge goes from 0 to −1. (0/−1) isn't settled, and came out 0.09 eV above the valence-band top and 1.68 eV below the conduction-band bottom. No positive state was found to be stable in the gap.", "Counting from the valence-band top, the study from r²SCAN's energies, in the same gap, has (0/−1) shallow, about 0.054 eV from the valence-band top by a hydrogen-like model.", "At a charge of −1, it has 2 Ga at 1.90 Å and 2 Cu at 2.00 Å, where S had 2 Cu at 2.30 Å and 2 Ga at 2.31 Å. At a charge of 0, with one unpaired electron and 37% of the atoms' spin on two Cu and one N, it has 2 Ga at 1.92 Å and 2 Cu at 1.98 Å, where S had 2 Cu at 2.30 Å and 2 Ga at 2.31 Å.", "At a charge of 0 a carrier has a wide orbital, which in so small a cell gains up to 0.13 eV too much by exchange with itself, so it may be bound that much less."], "on_the_method": {"known_error": "Only two deep acceptors' levels were checked, which were 0.06 and 0.13 eV deeper than measured."}}, "run_times": {"this_property": ["Our DFT code, r²SCAN single point (8 atoms, 60 k-points): 8 s on 4 vCPUs (AMD EPYC).", "Our DFT code, HSE06 single point with band energies (8 atoms, 5×5×5 k-mesh, bands at 3 k-points): 2.5 min on 16 vCPUs (AMD EPYC).", "Our DFT code, r²SCAN single point with band energies (8 atoms, 128 k-points, bands at 4 k-points): 13 s on 4 vCPUs (AMD EPYC).", "Our DFT code, r²SCAN DFPT Γ-point phonons, permittivity and Born charges with their ground state (8 atoms, 128 k-points, 432-point k-mesh for the density and further k-points of its own for the field's response): 2.4 min on 16 vCPUs (AMD EPYC).", "pydefect, finite-size charge corrections, 11 runs: 2 to 3 s each on 4 vCPUs (AMD EPYC), summing to 23 s.", "Its runs, timed or not, include those on the perfect crystal, and the semilocal search for the defect's structures."]}}